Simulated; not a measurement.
{"formula": "CsAlSi", "space_group": "P4/nmm", "property": "relaxed structure and formation energy", "method": {"name": "r²SCAN+rVV10", "program": "dft"}, "notes": ["A learned potential took the relaxation's first steps, and DFT finished it. No distortion of lower symmetry was looked for, except any that an order of spins or orbitals brings, so the crystal may be unstable against one.", "The hull is built from a list of measured and predicted phases of these elements, in the same method. Most of those were relaxed by a learned potential and then loosely by DFT, which in a few left the potential's cell as it was.", "The states at the Fermi level are averaged over about 0.1 eV.", "The formation energy is relative to bcc Cs, fcc Al and diamond Si.", "Our list of phases has no other structure of this formula, so none was compared."], "caution": "Some of these results are doubtful; see the notes after them.", "values": {"formation_energy_eV_per_atom": -0.145, "energy_above_hull_meV_per_atom": 0, "cohesive_energy_eV_per_atom": 3.26, "band_gap_eV": 0.0, "states_at_fermi_level_per_eV_per_atom": 0.17, "unenhanced_sommerfeld_coefficient_mJ_per_K2_per_mol_of_atoms": 0.4, "density_g_per_cm3": 3.72, "volume_Å3_per_atom": 27.99, "magnetic_order": "none", "dimensions_of_bonding": 3, "is_polar": false, "nearest_neighbours_Å": {"Al–Si": 2.59, "Cs–Si": 3.52}, "neighbours": {"Cs": "5 Si (4 at 3.52 and 1 at 4.45 Å), 4 Al at 3.88 Å and 8 Cs (4 at 4.04 and 4 at 4.29 Å) [1 more Si at 4.68 Å]", "Al": "4 Si at 2.59 Å, 4 Al at 3.03 Å and 4 Cs at 3.88 Å", "Si": "4 Al at 2.59 Å, 5 Cs (4 at 3.52 and 1 at 4.45 Å) and 8 Si (4 at 4.19 and 4 at 4.29 Å) [1 more Cs at 4.68 Å]"}, "lowest_mixture_of_other_formulas": [{"formula": "CsSi", "space_group": "P-43n", "share_of_atoms": 0.667, "formation_energy_eV_per_atom": -0.193, "structure_is_from": "the Materials Project"}, {"formula": "Al", "share_of_atoms": 0.333}], "energy_above_that_mixture_meV_per_atom": -17}, "structure": {"origin_choice": 2, "cell": {"a": 4.29, "c": 9.125}, "sites": [["Cs", "2c", 0.25, 0.25, 0.3541], ["Al", "2a", 0.75, 0.25, 0], ["Si", "2c", 0.25, 0.25, 0.8412]], "relaxed_in": "r²SCAN+rVV10", "before_relaxation": {"source": "a calculated one from the Alexandria database", "space_group": "P2_1/m", "cell": {"a": 4.286, "b": 4.287, "c": 12.34, "beta": 95.63}, "sites": [["Cs", "2e", 0.1727, 0.25, 0.2275], ["Al", "2e", 0.75, 0.25, 0.5], ["Si", "2e", 0.2839, 0.25, 0.6191]]}}, "notes_on_the_results": {"notes": ["The crystal's relaxation moved far from the starting structure.", "The crystal's relaxation began in space group P2_1/m with 6 atoms in the primitive cell, and ended within 0.03 Å of the higher symmetry of space group P4/nmm.", "The crystal's strongest bonds, judged by their lengths, formed layers before its relaxation, and now form a three-dimensional network. A bond that joins them, Cs–Cs, has shortened from 6.86 to 4.04 Å.", "The relaxed crystal is itself among the listed phases, one built by analogy with a form of NaAlSi.", "No moments survive from a start with parallel spins.", "It has no gap, as the valence and conduction bands overlap, by at least 0.37 eV."], "on_the_method": {"known_error": "On compounds with a large volume per atom in our tests, it missed measured formation enthalpies by 0.06 eV per atom and volumes by 1.7% on average. Its competing phases and elements may have used any of our builds. Put on one zero, their energies agreed within 0.13 meV per atom in nine of ten, but about one magnetic run in fifty ended in another state."}}, "run_times": {"relaxation_and_ground_state": ["The learned potential PET-MAD, first guess at the structure, which DFT may not use (6 atoms): 9 s on 4 vCPUs (Intel Xeon).", "r²SCAN+rVV10 single point, 2 runs (6 atoms): 7 s (196 k-points, light settings) and 9 s (50 k-points, spin-polarised) on 4 vCPUs (Intel Xeon).", "r²SCAN+rVV10 single point (6 atoms, 196 k-points, spin-polarised, light settings): 5 s on 16 vCPUs (Intel Xeon).", "r²SCAN+rVV10 relaxation, 3 runs (6 atoms): from 11 s (216 k-points, 5 steps) to 45 s (168 k-points, 16 steps) on 16 vCPUs (Intel Xeon), summing to 71 s.", "r²SCAN+rVV10 single point with band energies, 2 runs (6 atoms, 294 k-points): 6 s (bands at 246 k-points) and 11 s (bands at 714 k-points) on 16 vCPUs (Intel Xeon).", "r²SCAN+rVV10 single point with band energies, 2 runs (6 atoms, 294 k-points): 10 s (bands at 30 k-points) and 12 s (bands at 32 k-points) on 4 vCPUs (Intel Xeon).", "Together these used 28 vCPU-minutes."]}}